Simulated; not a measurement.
{"formula": "Zr3Mn2Al", "space_group": "P4/mmm", "property": "relaxed structure and formation energy", "method": {"name": "r²SCAN", "program": "dft", "known_error": "On magnetic metals in our tests, it missed measured formation enthalpies by 0.08 eV per atom and volumes by 2% on average. Its competing phases and elements may have used any of our builds. Put on one zero, their energies agreed within 0.13 meV per atom in nine of ten, but about one magnetic run in fifty ended in another state."}, "notes": ["A learned potential took the relaxation's first steps, and DFT finished it. No distortion of lower symmetry was looked for, except any that an order of spins or orbitals brings, so the crystal may be unstable against one.", "The hull is built from a list of measured and predicted phases of these elements, in the same method. Most of those were relaxed by a learned potential and then loosely by DFT, which in a few left the potential's cell as it was.", "In our tests the cohesive energies of 22 transition metals missed by 0.4 eV per atom on average, and a compound carries its elements' errors in proportion.", "The states at the Fermi level are averaged over about 0.1 eV.", "A label such as Zr1 counts that element's sites, in the structure's order.", "The formation energy is relative to ω-Zr (lower in r²SCAN than its usual form), antiferromagnetic δ-Mn (lower in r²SCAN than its usual form) and fcc Al.", "Our list of phases has no other structure of this formula, so none was compared.", "r²SCAN can give a metal moments that are too large, or that the real one lacks, and can choose the wrong order.", "r²SCAN's large moments on Mn made several metals' volumes over 5% too large in our tests."], "caution": "Some of these results are doubtful; see the notes after them.", "structure": {"cell": {"a": 3.068, "c": 12.122}, "sites": [["Zr", "1a", 0, 0, 0], ["Zr", "2g", 0, 0, 0.3314], ["Mn", "2h", 0.5, 0.5, 0.1654], ["Al", "1d", 0.5, 0.5, 0.5]], "relaxed_in": "r²SCAN", "before_relaxation": {"source": "a guess, made by putting other elements into a known structure and scaling its cell", "space_group": "P4/mmm", "cell": {"a": 3.272, "c": 9.523}, "sites": [["Zr", "1a", 0, 0, 0], ["Zr", "2g", 0, 0, 0.3249], ["Mn", "2h", 0.5, 0.5, 0.1708], ["Al", "1d", 0.5, 0.5, 0.5]]}}, "values": {"formation_energy_eV_per_atom": -0.175, "energy_above_hull_meV_per_atom": 112, "cohesive_energy_eV_per_atom": 4.7, "band_gap_eV": 0.0, "states_at_fermi_level_per_eV_per_atom": 0.67, "unenhanced_sommerfeld_coefficient_mJ_per_K2_per_mol_of_atoms": 1.57, "density_g_per_cm3": 5.97, "volume_Å3_per_atom": 19.02, "magnetic_order": "antiferromagnetic", "kind_of_order_is_decided_in_this_method": true, "net_moment_μB_per_formula_unit": 0.0, "dimensions_of_bonding": 3, "is_polar": false, "nearest_neighbours_Å": {"Zr–Mn": 2.95, "Zr–Al": 2.98}, "neighbours": {"Zr1": "8 Mn at 2.95 Å and 4 Zr at 3.07 Å [cuboctahedron]", "Zr2": "4 Mn at 2.96 Å, 4 Al at 2.98 Å and 4 Zr at 3.07 Å [cuboctahedron]", "Mn": "8 Zr (4 at 2.95 and 4 at 2.96 Å) and 4 Mn at 3.07 Å [cuboctahedron]", "Al": "8 Zr at 2.98 Å and 4 Al at 3.07 Å [cuboctahedron]"}, "lowest_mixture_of_other_formulas": [{"formula": "ZrMn2", "space_group": "P6_3/mmc", "share_of_atoms": 0.5, "formation_energy_eV_per_atom": -0.171, "structure_is_from": "the Materials Project"}, {"formula": "Zr3Al", "space_group": "Pm-3m", "share_of_atoms": 0.267, "formation_energy_eV_per_atom": -0.309, "structure_is_from": "the Materials Project"}, {"formula": "Zr4Al3", "space_group": "P6/mmm", "share_of_atoms": 0.233, "formation_energy_eV_per_atom": -0.512, "structure_is_from": "the Materials Project"}], "energy_above_that_mixture_meV_per_atom": 112}, "notes_on_the_results": {"notes": ["The crystal's relaxation moved far from the starting structure."]}, "run_times": {"relaxation_and_ground_state": ["The learned potential PET-OMat, first guess at the structure, which DFT may not use (6 atoms): 8 s on 4 vCPUs (Intel Xeon).", "r²SCAN single point, 5 runs (6 atoms, spin-polarised): from 12 s (100 k-points) to 39 s (392 k-points, light settings) on 4 vCPUs (AMD EPYC), summing to 2.2 min.", "r²SCAN relaxation, 5 runs (spin-polarised): from 8 s (6 atoms, 324 k-points, 4 steps) to 51 s (24 atoms, 112 k-points, 8 steps) on 16 vCPUs (AMD EPYC), summing to 1.9 min.", "r²SCAN single point, 16 runs (spin-polarised): from 12 s (6 atoms, 392 k-points, light settings) to 42 s (12 atoms, 216 k-points, light settings) on 4 vCPUs (AMD EPYC), summing to 5.4 min.", "r²SCAN single point, 5 runs (spin-polarised, light settings): from 10 s (12 atoms, 200 k-points) to 20 s (24 atoms, 128 k-points) on 16 vCPUs (AMD EPYC), summing to 62 s.", "r²SCAN single point with band energies (6 atoms, 768 k-points, bands at 196 k-points, spin-polarised): 17 s on 16 vCPUs (AMD EPYC).", "Together these used 82 vCPU-minutes."]}}